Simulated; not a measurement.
{"formula": "Ca2AgCoN2", "space_group": "Pmmm", "property": "effective masses", "method": {"name": "r²SCAN without spin–orbit coupling or phonons, as the bare bands' conductivity masses, averaged over each edge's carriers at 300 K", "program": "The DFT code and BoltzTraP2 26.3.1", "known_error": "We have no test on magnets, whose masses depend strongly on the functional."}, "notes": ["A carrier's mass is the harmonic mean over directions.", "The distance to the next band is the least at one k-point, among the states within 0.1 eV of the edge.", "The moments are held in their order, which a real crystal may have lost at 300 K. Another order, even of nearly the same energy, can halve or double a heavy mass.", "The remaining notes are on the crystal's structure and ground state.", "r²SCAN can choose the wrong magnetic order, or give one to a crystal that really has none."], "caution": "Some of these results are doubtful; see the notes after them.", "structure": {"cell": {"a": 3.513, "b": 4.108, "c": 6.709}, "sites": [["Ag", "1a", 0, 0, 0], ["Ca", "2t", 0.5, 0.5, 0.2504], ["Co", "1c", 0, 0, 0.5], ["N", "1d", 0.5, 0, 0.5], ["N", "1e", 0, 0.5, 0]], "relaxed_in": "r²SCAN", "starting_structure": "a calculated one from the Open Quantum Materials Database"}, "values": {"electron_mass_mₑ": 0.68, "electron_masses_by_direction_mₑ": {"along b": 0.39, "along a": 0.6, "along c": 5.4}, "electron_density_of_states_mass_mₑ": 1.5, "effective_density_of_conduction_states_at_300_K_per_cm3": 4.7e+19, "distance_to_the_next_conduction_band_of_its_spin_eV": 0.16, "hole_mass_mₑ": 0.38, "hole_masses_by_direction_mₑ": {"along c": 0.17, "along a": 0.64, "along b": 1.8}, "hole_density_of_states_mass_mₑ": 0.38, "effective_density_of_valence_states_at_300_K_per_cm3": 6e+18, "distance_to_the_next_valence_band_of_its_spin_eV": 0.39}, "ground_state": {"method": "r²SCAN", "program": "dft", "energy_above_hull_meV_per_atom": 130, "magnetic_order": "antiferromagnetic"}, "notes_on_the_results": {"notes": ["HSE06 puts a band edge in another valley, so the masses may differ from these.", "The gap of these bands, 0.39 eV, is well under HSE06's, 1.05, but HSE06 can overstate the gaps of such compounds, so either may be the nearer.", "The real crystal may be a metal, without these band edges.", "The magnetic cell is twice as large as the crystal's primitive cell. That folds the bands, so the next band can be the same one, brought from another wavevector.", "The remaining notes are on the crystal's structure and ground state.", "Without a U, the gap in r²SCAN of a compound with moments on an open d shell can be several times too narrow."]}, "run_times": {"this_property": ["r²SCAN single point with band energies, 6 runs (12 atoms, 192 k-points, spin-polarised): from 19 s (bands at 250 k-points) to 1.9 min (bands at 320 k-points) on 16 vCPUs, summing to 5.4 min.", "BoltzTraP2, band interpolation and Boltzmann transport (12 atoms, 12 bands, 797 irreducible k-points): 35 s on 4 vCPUs (AMD EPYC).", "Together these used 88 vCPU-minutes."]}}